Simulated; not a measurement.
{"formula": "Ti6Nb2Mo", "space_group": "P-3m1", "property": "orbital make-up of the electronic states", "method": {"name": "r²SCAN, with Löwdin's projections of the states", "program": "our DFT code", "known_error": "In our tests on 61 crystals, our DFT code and VASP agreed within 0.05 eV on a centre and 1 point on a share nine times in ten, but another choice of orbitals often changes a share by 10 to 60% of itself, and typically moves a centre by 0.1 eV, or by 0.3 for an early metal's d and 0.7 for a metal's p."}, "notes": ["Our DFT code projects the states on free atoms' orbitals, made orthogonal by Löwdin's method, and our own script averages over energy, so counts and shares are approximate.", "A shell's centre is the mean energy of the middle 80% of its filled states, over all its element's atoms, and its marks are the means around their 10% and 90% points. Its count includes its share of the bonds, so a formally empty shell has one too.", "Energies are from the Fermi level, and states are counted down to −17 eV. A shell may have gaps between its marks, so its centre is a mean and needn't be a level. Weight in a distant band can pull a mark far out, and the centre too.", "Densities of states are of both spins, and are converged to about 5%, except beside narrow peaks and in dips. Those at the Fermi level are averaged over about 0.1 eV, so beside a steep edge they take in its tail.", "The rest of the states lies in shells that aren't named, such as most elements' outer s, or in no orbital, as between the atoms. Most metals' empty p shells aren't projected on, so their neighbours' counts and shares take in part of that weight.", "The remaining notes are on the crystal's structure and ground state.", "r²SCAN can give a metal moments that are too large, or that the real one lacks, and can choose the wrong order."], "structure": {"cell": {"a": 4.547, "c": 8.622}, "sites": [["Ti", "2c", 0, 0, 0.3263], ["Ti", "2d", "1/3", "2/3", 0.0994], ["Ti", "2d", "1/3", "2/3", 0.7777], ["Nb", "2d", "1/3", "2/3", 0.4443], ["Mo", "1a", 0, 0, 0]], "relaxed_in": "r²SCAN", "starting_structure": "a calculated one from the Alexandria database"}, "values": {"filled_shells": {"Ti 3d": {"electrons_per_atom": 2.9, "centre_eV": -1.24, "lower_mark_eV": -2.7, "upper_mark_eV": -0.2}, "Nb 4d": {"electrons_per_atom": 4.5, "centre_eV": -1.53, "lower_mark_eV": -2.9, "upper_mark_eV": -0.3}, "Mo 4d": {"electrons_per_atom": 5.6, "centre_eV": -1.6, "lower_mark_eV": -2.8, "upper_mark_eV": -0.5}}, "states_at_the_fermi_level_per_eV_per_atom": 1.27, "mean_states_per_eV_per_atom_in_ranges_from_the_fermi_level": {"−1.5 to 0 eV": 1.5, "−0.3 to 0 eV": 1.51, "0 to 0.3 eV": 1.19, "0 to 1.5 eV": 0.98}, "shares_at_the_fermi_level_percent": {"Ti 3d": 60, "Nb 4d": 17, "Mo 4d": 7, "the rest": 15}, "states_at_the_fermi_level_per_eV_per_atom_of_its_element": {"Ti 3d": 1.15, "Nb 4d": 0.99, "Mo 4d": 0.82}}, "ground_state": {"method": "r²SCAN", "program": "our DFT code", "energy_above_hull_meV_per_atom": 59, "magnetic_order": "ferromagnetic"}, "notes_on_the_results": {"notes": ["Within 1.5 eV of the Fermi level the density of states, per eV and atom and averaged over about 0.1 eV, is highest (1.84) at −1.10 eV. It stays above half of that from −1.53 to +0.83 eV, which reaches beyond those 1.5 eV. Within 1.5 eV of the Fermi level it is lowest (0.59) at the upper end of that range."]}, "run_times": {"this_property": ["Our DFT code, r²SCAN single point with density of states (9 atoms, 324 k-points, 2,312-point k-mesh for the density of states, spin-polarised): 34 s on 16 vCPUs (AMD EPYC)."]}}